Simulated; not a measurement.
{"molecule": "SnCl3(NMe2)", "what": "The cross section and rate for the ionisation of trichloro(dimethylamido)tin by electrons, with its polarisability, in the gas", "formula": "C2H6Cl3NSn", "ligands": {"NMe2": "dimethylamido"}, "about": "Each species is calculated as one molecule in vacuum, in its lowest form found. Molecules are chosen to fill series, and some have never been made.", "series": ["The ions of MCl3(NMe2), in the gas", "The ions of Sn(NMe2)X3, in the gas", "The ions of SnCl3X, in the gas", "The ions of SnClₙ(NMe2), in the gas", "The ions of SnCl₄₋ₙ(NMe2)ₙ, in the gas"], "method": {"structure": "The lowest form found of the neutral, a singlet, from starts that the learned potential OrbMol-v2 proposed. It was relaxed in ωB97X-D3(BJ), in PySCF.", "cross_section": "The binary-encounter-Bethe (BEB) model of Kim and Rudd (Phys. Rev. A 50, 3954), a formula with no fitted constant, on the binding and kinetic energies of Hartree–Fock orbitals from PySCF 2.15.1. Those are in def2-TZVP. The level with the largest share (98%) of the orbital that ωB97X-D3(BJ)'s ion lacks is moved to ωB97M-V's vertical ionisation energy, as is any that lies above that, and the others keep Hartree–Fock's energies, which are often too deep. The rates depend strongly on those levels, so they're rougher than the peak. It's the total over all the ions that a collision gives, but leaves out excitation followed by autoionisation. Orbitals of like energies are listed together. Atoms beyond Ne have that basis uncontracted, and SBKJC core potentials, after Huo and Kim (Chem. Phys. Lett. 319, 576). Ionisation from those cores is left out.", "on_G₀W₀'s_levels": "The same sum, on ωB97X-D3(BJ)'s orbitals in that basis, with their binding energies from PySCF's G₀W₀ (density-fitted, by analytic continuation), and with no level moved. Each estimates a band of the photoelectron spectrum, without spin–orbit coupling, though beyond about 20 eV a real band often breaks up into satellites. Levels that DFT puts deeper than 40 eV only keep DFT's energies, and are marked so. A level's make-up is Löwdin's, in the free atoms' orbitals.", "dipole_and_polarisability": "ωB97M-V without its VV10 term, in PySCF, with all electrons in x2c-TZVPPall and diffuse functions. The polarisability is the electronic part alone, from the dipole in small static fields."}, "checks_against_measurements": ["On 13 measured peak cross sections of main-group molecules (etchants, CO2 and halides of Si, Ga, Ge and Sn), BEB on Hartree–Fock's levels is off by a mean of 1.54 Å² (20.6%), and it misses the limits that were set beforehand (20% in values, 50% in their differences, and 85% of those with the right sign). Its mean signed error is -9.8%, and its largest is 3.71 Å². Its differences between related molecules are 38% off, and 10 of the 11 that are clearly not zero have the right sign. On those 13, BEB on G₀W₀'s levels is off by 22.7%, and misses the limits too. On 7 more (alcohols, oxides of nitrogen and C2H2), which are too few to judge, the two are off by 12.5% and 20.6%, or 16.1% and 19.5% with a rough value for SiMe4.", "The rates, and the cross sections away from the peak, aren't checked.", "On 240 measured photoelectron bands up to 20 eV, of 50 small closed-shell molecules with no metal (matched in order), G₀W₀ is off by a mean of 0.24 eV (1.6%) and at most 1.0 eV, which passes the limit of 3% that was set beforehand. On 58 measured first bands of closed shells, many with heavy atoms, G₀W₀ is off by a mean of 0.15 eV (1.3%) and at most 0.5 eV, which passes the limit of 3% that was set beforehand. Radicals' aren't checked.", "On 16 measured polarisabilities (of hydrides, halides, three metallocenes and OsO4), ωB97M-V is off by a mean of 0.31 Å³ (3.6%), which passes the limit of 6% that was set beforehand, as do its trends. It had no case like this one, so this counts as unchecked."], "vertical_ionisation_energy_eV": {"ωB97M-V": 9.0, "PBE0-D3(BJ)": 8.85, "r²SCAN-D4": 8.75, "B2GP-PLYP-D3(BJ)": 9.02, "CCSD(T)": 9.11}, "Hartree–Fock_orbitals_[binding_eV,kinetic_eV,electrons]": [[10.4, 40.5, 2, "moved to the ionisation energy"], [12.8, 24.5, 6], [12.8, 29.6, 2], [13.2, 22.7, 4], [13.9, 25.5, 2], [14.5, 25.0, 2], [14.6, 21.0, 2], [14.7, 30.0, 2], [15.3, 27.2, 2], [16.9, 21.8, 2], [17.0, 33.6, 2], [17.5, 26.6, 2], [18.9, 23.5, 2], [23.3, 37.1, 2], [26.4, 36.9, 2], [29.5, 14.6, 4], [30.2, 13.8, 2], [33.0, 45.5, 2], [306.7, 436.0, 4], [423.9, 601.9, 2]], "BEB_cross_section_Å²": {"10 eV": 0.146, "12 eV": 0.446, "15 eV": 2.0, "20 eV": 6.5, "30 eV": 12.9, "50 eV": 18.3, "70 eV": 19.4, "100 eV": 18.7, "200 eV": 14.7, "500 eV": 8.49, "1000 eV": 5.11}, "its_peak": {"eV": 73, "Å²": 19.4}, "BEB_rate_coefficient_for_Maxwellian_electrons_m³_per_s": {"kT = 2 eV": {"value": 3.5e-16, "with_the_methods'_highest_and_lowest_ionisation_energies": [3.4e-16, 3.9e-16]}, "kT = 3 eV": {"value": 3.1e-15, "with_the_methods'_highest_and_lowest_ionisation_energies": [3.1e-15, 3.3e-15]}, "kT = 5 eV": {"value": 2.3e-14, "with_the_methods'_highest_and_lowest_ionisation_energies": [2.2e-14, 2.3e-14]}, "kT = 10 eV": {"value": 1.3e-13, "with_the_methods'_highest_and_lowest_ionisation_energies": [1.3e-13, 1.3e-13]}}, "on_G₀W₀'s_levels": {"G₀W₀_levels_[binding_eV,kinetic_eV,electrons,make-up]": [[9.4, 41.7, 2, "68% N 2p"], [12.0, 24.3, 4, "98% Cl 3p"], [12.0, 27.7, 4, "78% Cl 3p"], [12.4, 22.8, 4, "98% Cl 3p"], [13.1, 26.1, 2, "47% Cl 3p"], [13.7, 30.9, 2, "46% C 2p, 30% H 1s"], [13.8, 21.1, 2, "78% Cl 3p"], [13.8, 25.1, 2, "62% Cl 3p"], [14.5, 27.3, 2, "54% C 2p, 33% H 1s"], [15.8, 34.4, 2, "45% C 2p, 28% N 2p"], [15.9, 23.0, 2, "31% Cl 3p, 29% C 2p"], [16.1, 26.5, 2, "50% C 2p, 24% H 1s"], [17.5, 23.7, 2, "23% Cl 3p"], [20.8, 37.3, 2, "29% H 1s, 24% C 2s"], [23.5, 38.1, 2, "48% C 2s, 31% H 1s"], [25.0, 14.7, 4, "88% Cl 3s"], [25.7, 14.1, 2, "80% Cl 3s"], [28.1, 45.7, 2, "44% N 2s, 24% C 2s"], [280.7, 435.5, 4, "99% C 1s", "DFT's"], [392.7, 601.5, 2, "100% N 1s", "DFT's"]], "BEB_cross_section_Å²": {"10 eV": 0.0807, "12 eV": 0.361, "15 eV": 2.79, "20 eV": 7.96, "30 eV": 15.1, "50 eV": 20.7, "70 eV": 21.7, "100 eV": 20.8, "200 eV": 16.1, "500 eV": 9.23, "1000 eV": 5.54}, "its_peak": {"eV": 70, "Å²": 21.7}, "BEB_rate_coefficient_for_Maxwellian_electrons_m³_per_s": {"kT = 2 eV": 4.1e-16, "kT = 3 eV": 3.8e-15, "kT = 5 eV": 2.7e-14, "kT = 10 eV": 1.5e-13}, "agreement": "Its first level, at 9.37 eV, is 4% above ωB97M-V's vertical ionisation energy. Its peak is 12% above that on Hartree–Fock's levels, and its rate at kT = 3 eV is 22% above theirs."}, "in_ωB97M-V": {"dipole_moment_D": 2.72, "mean_polarisability_Å³": 16.8}, "atoms_in_ωB97X-D3(BJ)_Å": "Sn 0.000 0.000 0.000; Cl 0.565 -0.966 2.012; Cl -2.273 -0.153 -0.194; Cl 0.636 2.194 0.099; C 2.281 -0.645 -1.739; N 0.849 -0.859 -1.569; C 0.421 -2.220 -1.870; H 2.554 -0.827 -2.793; H 2.896 -1.315 -1.108; H 2.545 0.397 -1.504; H -0.667 -2.320 -1.734; H 0.645 -2.448 -2.927; H 0.926 -2.980 -1.243", "run_times": ["ωB97X-D3(BJ) relaxations of a neutral species, with its vibrations, and its single points in four functionals and with spin–orbit coupling, and its ions at that structure, its Hartree–Fock orbitals and its dipole in small fields, in PySCF (13 atoms): 1,032 s on 8 vCPUs (AMD EPYC).", "ωB97X-D3(BJ) single points of a neutral and its cation, with the neutral's Hartree–Fock orbitals and G0W0 levels, in PySCF (13 atoms): 192 s on 8 vCPUs (AMD EPYC)."]}